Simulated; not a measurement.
{"formula": "CaGd2Cu2Al7", "space_group": "R-3m", "property": "Bader charges", "method": {"name": "r²SCAN, with Bader's analysis of the density", "program": "our DFT code", "known_error": "In our tests on over 100 crystals, our DFT code's and VASP's mean charges of an element differed by 0.01 e in the median, and by about 0.3 e at most, in perchlorates, where our DFT code's match a calculation with all the electrons."}, "notes": ["Sites are numbered by element in the order of the structure's list, and are given only where an element's atoms differ by 0.05 e or more.", "A Bader charge is not an oxidation state: in a salt it's usually smaller, and in an alloy it also counts how the atoms share the space.", "Our own script averages the atoms' charges, and gives any maximum of the density on a bond between two like atoms of a non-metal or metalloid to those atoms.", "Electrons between the atoms, as in an electride, count as an atom's unless the density has a maximum there.", "The remaining notes are on the crystal's structure and ground state.", "r²SCAN can choose the wrong magnetic order in a metal."], "structure": {"cell": {"a": 5.522, "c": 25.499}, "sites": [["Ca", "3a", 0, 0, 0], ["Gd", "6c", 0, 0, 0.143], ["Cu", "6c", 0, 0, 0.3352], ["Al", "3b", 0, 0, 0.5], ["Al", "18h", 0.1639, 0.8361, 0.2554]], "relaxed_in": "r²SCAN", "starting_structure": "a calculated one from the Open Quantum Materials Database"}, "values": {"mean_charges_e": {"Ca": 1.36, "Gd": 1.17, "Cu": -1.74, "Al": -0.03}, "charges_of_unlike_sites_e": {"Al1": -0.35, "Al2": 0.02}, "mean_basin_volumes_Å3": {"Ca": 14.0, "Gd": 19.4, "Cu": 22.8, "Al": 18.0}}, "ground_state": {"method": "r²SCAN", "program": "our DFT code", "energy_above_hull_meV_per_atom": 2, "magnetic_order": "antiferromagnetic"}, "run_times": {"this_property": ["Our DFT code, r²SCAN single point with Bader charges (24 atoms, 256 k-points, spin-polarised): 39 s on 16 vCPUs (AMD EPYC)."]}}